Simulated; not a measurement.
{"formula": "CsCuF6", "space_group": "R-3m", "property": "electric field gradients and quadrupole couplings", "method": {"name": "r²SCAN", "program": "dft", "known_error": "In our tests on 74 crystals, 83 quadrupole couplings of various elements lay typically 10% from the measured ones, and within 25% four times in five, though small ones can be far off."}, "notes": ["The gradients are for atoms at rest. Vzz is the tensor's principal value of largest size. A coupling is the size of eQVzz/h, for the isotope's tabulated quadrupole moment Q (Stone, IAEA, INDC(NDS)-0833, 2021).", "The remaining notes are on the crystal's structure and ground state.", "In our tests on oxides and fluorides of Cu or Ag that is beyond divalent, the gap in r²SCAN was typically 45 to 65% narrower than HSE06's, which may itself be too wide."], "structure": {"cell": {"a": 7.752, "c": 7.795}, "sites": [["Cs", "3a", 0, 0, 0], ["Cu", "3b", 0, 0, 0.5], ["F", "18h", 0.1066, 0.8934, 0.6314]], "relaxed_in": "r²SCAN", "starting_structure": "a calculated one from the Alexandria database"}, "values": {"sites": {"Cs": {"Vzz_1e21_V_per_m2": -4.54, "asymmetry": 0.0, "isotope": "133Cs", "quadrupole_coupling_size_MHz": 0.376, "highest_NQR_line_MHz": 0.081}, "Cu": {"Vzz_1e21_V_per_m2": 0.23, "asymmetry": 0.0, "Vzz_axis": "along c", "isotope": "63Cu", "quadrupole_coupling_size_MHz": 1.23, "highest_NQR_line_MHz": 0.614}, "F": {"Vzz_1e21_V_per_m2": 32.0, "asymmetry": 0.04}}}, "ground_state": {"method": "r²SCAN", "program": "dft", "energy_above_hull_meV_per_atom": 35, "magnetic_order": "none"}, "notes_on_the_results": {"notes": ["By Löwdin's projections, Cu's d orbitals hold 8.61 electrons, and dxy + dx²−y² − (dxz + dyz)/2 − dz² is 0.00, with z along the axis of Vzz. These counts move charge from anions to cations, so they compare only between sites with like neighbours, and to about 0.03 electron. A positive imbalance makes Vzz more positive, but uneven p orbitals, which aren't counted, often outweigh it.", "The remaining notes are on the crystal's structure and ground state.", "Another structure of this formula, one from Alexandria in space group R-3m too but with its atoms arranged differently, lies 10 meV per atom below the crystal."]}, "run_times": {"this_property": ["r²SCAN single point with electric field gradients (8 atoms, 7×7×7 k-mesh): 13 s on 4 vCPUs (Intel Xeon).", "r²SCAN single point (8 atoms, 7×7×7 k-mesh): 13 s on 4 vCPUs (Intel Xeon).", "Together these used 1.7 vCPU-minutes."]}}